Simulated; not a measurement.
{"formula": "Ba2GeN2", "space_group": "Cmce", "property": "lattice thermal conductivity", "of": {"temperature_K": 300}, "method": {"name": "the phonons' Boltzmann equation with three-phonon, four-phonon and isotope scattering but none by electrons, and wave-like tunnelling between branches, on forces from r²SCAN", "program": "The DFT code, phono3py 4.13 and FourPhonon 1.3, with our own scripts for the force constants", "known_error": "In our test of r²SCAN near 300 K on 7 crystals with such strongly damped phonons, it was typically a factor of 1.4 from the measured value, and mostly too low. None of those was a metal or a magnet, or held hydrogen."}, "notes": ["The crystal is taken as perfectly ordered, and any mixing of its elements on one kind of site, as in a solid solution, would usually lower the conductivity, and greatly if their masses differ widely.", "The conductivity is a mean over directions, for the perfect lattice as it is at 0 K, whether or not that survives to this temperature.", "The force constants were fitted to the forces in 70 randomly displaced supercells, without the long-range forces of Born charges, which need a gap.", "In r²SCAN the crystal has no gap, or one of under 0.1 eV. Heat that electrons carry, which is most of a good metal's, is left out, and so is their scattering of phonons. In our test, InAs, InSb and black phosphorus, whose calculated gaps are under 0.1 eV, came within 13% of their measured conductivities. Cu, TiC and θ-TaN came within 15% of the lattice's part in published calculations that have that scattering, but W was 4 times as high. Al was about 2 to 3.5 times as high as published even without it. TiN, HfN, TaC and NbC, which were checked for their high values, were 4 to 9 times as high as published lattice parts.", "The strongest bonds set the cubic forces' share, which says little of a loosely held atom.", "The carriers' medians are weighted by the heat that each mode carries, and that of the free path needn't be the product of the other two. These medians follow whichever modes still carry the heat, so more scattering can raise them.", "Branches are counted from the lowest at each wavevector.", "The phonons' mesh has 270 wavevectors, and a listed mode's share of the heat is that of all its equivalent wavevectors together. The modes nearest Γ also stand for the longer waves that the mesh misses, so their shares, and those of the lowest frequencies, depend on the mesh.", "Tunnelling between branches is in the conductivity, and is left out of the shares of the heat and of the medians.", "An element's sites are numbered in the order in which the structure lists them.", "The heat capacity and the diffusivity too are the vibrations' alone.", "The supercells' electrons are smeared by 0.2 eV, which weakens any anomaly that comes from the Fermi surface.", "Wavevectors q are in the reciprocal axes of the conventional cell."], "caution": "Some of these results are doubtful; see the notes after them.", "values": {"conductivity_W_per_m_K": 1.3, "conductivity_by_axis_W_per_m_K": {"a": 1.5, "b": 1.2, "c": 1.1}, "isotopically_pure_conductivity_W_per_m_K": 1.3, "conductivity_in_100_nm_grains_W_per_m_K": 1.1, "conductivity_by_axis_within_one_100_nm_grain_W_per_m_K": {"a": 1.2, "b": 1.0, "c": 0.94}, "frequency_below_which_heat_is_carried_in_100_nm_grains_cm-1": {"50%": 43, "90%": 215}, "percent_of_heat_by_the_lowest_three_branches_in_100_nm_grains": 45, "lattice_thermal_diffusivity_mm2_per_s": 0.77, "isochoric_heat_capacity_MJ_per_m3_K": 1.64, "heat_carriers": {"median_free_path_nm": 10, "median_speed_km_per_s": 1.8, "median_lifetime_ps": 5.5, "percent_of_heat_capacity_that_carries_half_the_heat": 1.3}, "frequency_below_which_heat_is_carried_cm-1": {"50%": 39, "90%": 202}, "percent_of_heat_by_frequency_cm-1": {"0 to 25": 28, "25 to 50": 37, "50 to 75": 9, "75 to 100": 6, "100 to 125": 3, "125 to 150": 2, "150 to 175": 2, "175 to 200": 4, "200 to 225": 3, "225 to 250": 3, "over 250": 5}, "percent_of_heat_by_branch": {"1": 21, "2": 21, "3": 11, "4": 9, "5": 7, "6": 1, "7 to 60": 31}, "modes_that_carry_the_most_heat": [{"branch": 2, "at": "q = (1/9, 0, 0)", "equivalent_wavevectors": 2, "frequency_cm-1": 12, "speed_km_per_s": 2.0, "lifetime_ps": 76, "percent_of_heat": 3.2}, {"branch": 3, "at": "q = (1/9, 1/5, 0)", "equivalent_wavevectors": 4, "frequency_cm-1": 32, "speed_km_per_s": 3.6, "lifetime_ps": 12, "percent_of_heat": 2.8}, {"branch": 5, "at": "q = (1/9, 1/5, 1/3)", "equivalent_wavevectors": 8, "frequency_cm-1": 42, "speed_km_per_s": 3.0, "lifetime_ps": 7.4, "percent_of_heat": 2.7}, {"branch": 3, "at": "q = (0, 1/5, 0)", "equivalent_wavevectors": 2, "frequency_cm-1": 23, "speed_km_per_s": 3.9, "lifetime_ps": 20, "percent_of_heat": 2.7}, {"branch": 1, "at": "q = (1/9, 0, 0)", "equivalent_wavevectors": 2, "frequency_cm-1": 10, "speed_km_per_s": 1.6, "lifetime_ps": 89, "percent_of_heat": 2.4}, {"branch": 1, "at": "q = (0, 1/5, 1/3)", "equivalent_wavevectors": 4, "frequency_cm-1": 17, "speed_km_per_s": 1.7, "lifetime_ps": 33, "percent_of_heat": 2.3}, {"branch": 1, "at": "q = (0, 0, 1/3)", "equivalent_wavevectors": 2, "frequency_cm-1": 13, "speed_km_per_s": 1.5, "lifetime_ps": 61, "percent_of_heat": 2.2}, {"branch": 2, "at": "q = (0, 1/5, 0)", "equivalent_wavevectors": 2, "frequency_cm-1": 11, "speed_km_per_s": 1.9, "lifetime_ps": 61, "percent_of_heat": 2.1}], "heat_capacity_weighted_anharmonic_linewidth_percent_of_frequency": 4.6, "cubic_forces_at_classical_thermal_displacements_percent_of_harmonic": 23, "four_phonon_percent_of_heat_carrying_phonons_scattering": 14, "tunnelling_percent_of_conductivity": 17}, "structure": {"cell": {"a": 5.857, "b": 11.849, "c": 12.926}, "sites": [["Ba", "8f", 0, 0.0486, 0.1438], ["Ba", "8f", 0, 0.1453, 0.5628], ["Ge", "8f", 0, 0.2415, 0.3275], ["N", "8f", 0, 0.0876, 0.3596], ["N", "8f", 0, 0.164, 0.9416]], "relaxed_in": "r²SCAN", "starting_structure": "a guess, made by putting other elements into another crystal's structure, and relaxing or resizing it with learned potentials"}, "ground_state": {"method": "r²SCAN", "program": "dft", "energy_above_hull_meV_per_atom": 38, "magnetic_order": "none"}, "notes_on_the_results": {"notes": ["The conductivity would be 15% higher without four-phonon scattering, and 1% lower in the relaxation-time approximation.", "Our own correction for the longest sound waves, which phono3py's mesh samples poorly, gives 11% of the conductivity.", "The grains' walls are taken to scatter every phonon. The conductivity in grains includes 0.22 W/(m K) of tunnelling, which was calculated again with the walls' scattering added to the modes' widths. The values by axis within one grain include tunnelling.", "Tunnelling isn't calculated again for the mean values without four-phonon scattering and with one isotope of each element, but is held at 0.22 W/(m K).", "By the fitted force constants, the lowest optical mode at Γ is 33 cm⁻¹, moving the atoms mostly along a, with 69% of its kinetic energy on Ba (49% on Ba2 and 20% on Ba1) and 22% on Ge; and the lowest mode of the waves that double the cell, at q = (0, 0, 1/2), is 19 cm⁻¹, moving the atoms mostly along a, with 72% of its kinetic energy on Ba (39% on Ba2 and 34% on Ba1) and 20% on Ge. Under 40 cm⁻¹ the fit can be off by tens of cm⁻¹, and can hide a weak instability. A mode can be low because its atoms are heavy, so these shares needn't show which atom is held most loosely.", "At 300 K its phonons are strongly damped. Heat then also shifts their frequencies, which is left out, and can change the value by a third or more.", "A separate calculation of its harmonic spectrum, by frozen waves, found no imaginary mode at its own wavevectors.", "The remaining notes are on the crystal's structure and ground state.", "The ground state's bands, in r²SCAN, touch or overlap only slightly, and that functional can close a real gap."]}, "run_times": {"this_property": ["Drawing of randomly displaced supercells: 1 s on 4 vCPUs (Intel Xeon).", "r²SCAN single point, 74 runs: from 21 s (60 atoms, 20 k-points) to 2.0 min (100 atoms, 24 k-points) on 16 vCPUs, summing to 66 min.", "phono3py and FourPhonon, phonon Boltzmann transport with three-phonon scattering and randomly sampled four-phonon processes, after a fit of force constants to given forces (20 atoms, 270 three-phonon q-points): 4.8 min on 16 vCPUs (AMD EPYC).", "Together these used 19 vCPU-hours."]}}